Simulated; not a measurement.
{"formula": "NbRuP", "space_group": "Pnma", "property": "dilute substitutional solute", "of": {"solute": "Ge"}, "method": {"name": "r²SCAN supercell, relaxed in a fixed cell and corrected for its strain", "program": "dft", "known_error": "In pure non-magnetic metals, plain r²SCAN missed 22 measured heats of solution by 0.13 eV on average and up to 0.5, 32 changes of volume by 0.6 Å³ and up to 3.8, with transition metals' the worst, and 18 bindings with a vacancy by 0.07 eV and up to 0.2, and all three heats at saturation were 0.3 to 0.7 eV too high; no compound was checked."}, "notes": ["One atom of Ge took the place of one of P or Nb or Ru in a supercell of 48 atoms that repeats every 9.6 Å, and the atoms were relaxed in the fixed cell. Each of three unlike sites was calculated."], "structure": {"cell": {"a": 6.344, "b": 3.718, "c": 7.166}, "sites": [["Nb", "4c", 0.0241, 0.25, 0.172], ["Ru", "4c", 0.1449, 0.25, 0.5625], ["P", "4c", 0.27, 0.25, 0.8758]], "relaxed_in": "r²SCAN", "starting_structure": "a calculated one from the Materials Project"}, "values": {"replaces": "P", "heat_of_solution_from_its_element_eV": -0.8, "chemical_potential_of_the_replaced_atom_for_that_heat_from_its_element_eV": -2.17, "heat_of_solution_at_saturation_eV": 0.0, "change_of_volume_Å3_per_solute_atom": 4.2}, "ground_state": {"method": "r²SCAN", "program": "dft", "energy_above_hull_meV_per_atom": 0, "magnetic_order": "none"}, "notes_on_the_results": {"notes": ["Its heat of solution on P is −0.80 eV, counted from Ge (space group Fd-3m), so dissolving it gives off heat. That is for the growth of the host that favours the solute most, with a chemical potential, counted from the element at 0 K, of −2.17 eV for P, in equilibrium with solid NbRu (structure by analogy). The heat would be 2.09 eV on Nb and 2.89 eV on Ru, in the growth that favours each. So those differences needn't be site preferences. The Ge prefers the site of P to that of Ru by 3.96 eV where the host is grown poorest in P, the site of P to that of Nb by 1.73 eV where it is poorest in Nb, and the site of P to that of Ru by 3.12 eV where it is poorest in Ru. At saturation the heat on P is 0.00 eV, with chemical potentials, counted from the elements at 0 K, of −0.27 eV for Ge and −1.64 eV for P, in equilibrium with solid Ru₂Ge₃ from the Materials Project, solid Nb₁₀Ge₆P (structure by analogy) and solid Nb₂Ru₃Ge₂ from OQMD. That heat depends on how stable solid Nb₁₀Ge₆P and solid Nb₂Ru₃Ge₂ really are, for which only a predicted structure was used. With little or no cost even then, it may dissolve far beyond the dilute limit, or form a compound that isn't listed.", "With the Ge on P, relaxing moves the nearest atoms: 4 Ru by 0.07 Å outwards on average; 5 Nb by 0.03 Å outwards on average. The Ge ends 0.02 Å off the site, and as nearest neighbours has 4 Ru at 2.44 to 2.49 Å and 5 Nb at 2.68 to 2.73 Å. By the cell's stress and the host's bulk modulus, each atom of Ge would swell the crystal by 4.2 Å³, or 30% of a mean atom's volume. For the fixed cell's strain, 0.01 eV has been taken off its energy there. This state has no moments, and no run started with one on the solute.", "On Nb the Ge would change the volume by +3.3 Å³, and has 5 P at 2.53 to 2.82 Å, 6 Ru at 2.65 to 3.25 Å and 2 Nb at 2.99 Å. On Ru it would change the volume by +3.1 Å³, and has 4 P at 2.54 to 2.61 Å, 2 Ru at 2.65 Å and 6 Nb at 2.76 to 2.92 Å.", "No site between the atoms was calculated. Each cell was relaxed again after the Ge had been pushed 0.3 Å off its place, so that no symmetry could hold it. That gained no more than 0.02 eV. A lower form may still have been missed. Zero-point motion and the entropy of vibrations are left out."]}, "run_times": {"this_property": ["Choice of a supercell: 2 s on 16 vCPUs (AMD EPYC).", "r²SCAN single point, 9 runs: from 11 s (12 atoms, 864 k-points) to 2.1 min (48 atoms, 6×6×6 k-mesh) on 16 vCPUs (AMD EPYC), summing to 8.7 min.", "r²SCAN relaxation in a fixed cell, 9 runs (48 atoms, 3×3×3 k-mesh): from 26 s (4 steps) to 54 s (7 steps) on 16 vCPUs (AMD EPYC), summing to 6.3 min.", "Together these used 4.0 vCPU-hours.", "Its runs, timed or not, include those on the perfect crystal, but not any shared ones behind its elements' energies and its competing phases."]}}